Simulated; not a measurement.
{"series": "A metal's adatom takes a ligand from the terrace and desorbs (the metal and its face: Ir on Ir(111); the element that it takes: O; its other ligands, which are O atoms: 0; the atoms of that element on the cell's terrace: 4)", "what_changes": "the atoms of that element that it already has", "about": "These values are gathered from the members' own records, and the series may have further members that aren't given here. A pair of members is compared in the methods that have both. The methods disagree on it if two put it in opposite orders, each by more than any stated margin, and it's otherwise too close to tell if one is within that margin. Signs are counted likewise. A percentage is null where the mean size is within the margin. Agreement between methods doesn't show that they're right.", "quantities": [{"quantity": "the barrier to the ligand's uptake, from the lowest earlier minimum, in eV", "methods_and_checks": ["Plane-wave PAW DFT on slabs in the DFT code, with no zero-point terms. A learned potential proposed the structures, r²SCAN+rVV10 converged them, and any other method is a single point on those. This sort of step hasn't been checked against measurements. In a related check of 14 measured bonds of H, O, Cl and I atoms to metals, r²SCAN+rVV10 overbound by a mean 12% (28% in the four with a halogen), where RPBE erred by 5%. RPBE has no dispersion term, so can put a state that dispersion binds, as it does a large adsorbed molecule, far too high. The methods' agreement is therefore also counted without it. Each member's path starts from just one arrangement. So a difference of several tenths of an eV, or as much as a barrier itself, may only reflect the side from which the ligand comes, or a missed path."], "members": [{"member": "1", "note": "Its own record lists a doubt. It counts from a form of the surface 0.15 eV below the prepared one. The barrier counts from before a move of 4.1 Å to the path's start, whose own saddle wasn't located. Its path ends 0.51 eV above the lowest adsorbed product found. ", "r²SCAN+rVV10": 0.98, "rev-vdW-DF2": 0.87, "RPBE": 0.86}, {"member": "2", "note": "Its own record lists a doubt. Its path ends 0.43 eV above the lowest adsorbed product found.", "r²SCAN+rVV10": 0.99, "rev-vdW-DF2": 0.88, "RPBE": 0.89}], "agreement": {"margin": 0.03, "all methods but RPBE": {"on_each_member's_sign": {"agree": 2, "disagree": 0}, "on_each_pair's_order": {"agree": 0, "disagree": 0, "too_close_to_tell": 1}}, "all methods": {"on_each_member's_sign": {"agree": 2, "disagree": 0}, "on_each_pair's_order": {"agree": 0, "disagree": 0, "too_close_to_tell": 1}}, "rev-vdW-DF2 against r²SCAN+rVV10": {"on_each_member's_sign": {"agree": 2, "disagree": 0}, "on_each_pair's_order": {"agree": 0, "disagree": 0, "too_close_to_tell": 1}, "mean_difference": -0.11, "mean_absolute_difference_as_percent_of_the_mean_size": 11.2, "mean_absolute_difference_in_changes_between_members_as_percent_of_their_mean_size": null}, "RPBE against r²SCAN+rVV10": {"on_each_member's_sign": {"agree": 2, "disagree": 0}, "on_each_pair's_order": {"agree": 0, "disagree": 0, "too_close_to_tell": 1}, "mean_difference": -0.11, "mean_absolute_difference_as_percent_of_the_mean_size": 11.2, "mean_absolute_difference_in_changes_between_members_as_percent_of_their_mean_size": null}}}, {"quantity": "the reaction energy of the ligand's uptake, to the lowest adsorbed product found, in eV", "methods_and_checks": ["Plane-wave PAW DFT on slabs in the DFT code, with no zero-point terms. A learned potential proposed the structures, r²SCAN+rVV10 converged them, and any other method is a single point on those. This sort of step hasn't been checked against measurements. In a related check of 14 measured bonds of H, O, Cl and I atoms to metals, r²SCAN+rVV10 overbound by a mean 12% (28% in the four with a halogen), where RPBE erred by 5%. RPBE has no dispersion term, so can put a state that dispersion binds, as it does a large adsorbed molecule, far too high. The methods' agreement is therefore also counted without it."], "members": [{"member": "1", "note": "Its own record lists a doubt. It counts from a form of the surface 0.15 eV below the prepared one.", "r²SCAN+rVV10": -0.03, "rev-vdW-DF2": -0.09, "RPBE": -0.17}, {"member": "2", "note": "Its own record lists a doubt.", "r²SCAN+rVV10": 0.56, "rev-vdW-DF2": 0.46, "RPBE": 0.34}], "agreement": {"margin": 0.03, "all methods but RPBE": {"on_each_member's_sign": {"agree": 1, "disagree": 0, "too_close_to_tell": 1}, "on_each_pair's_order": {"agree": 1, "disagree": 0}}, "all methods": {"on_each_member's_sign": {"agree": 1, "disagree": 0, "too_close_to_tell": 1}, "on_each_pair's_order": {"agree": 1, "disagree": 0}}, "rev-vdW-DF2 against r²SCAN+rVV10": {"on_each_member's_sign": {"agree": 1, "disagree": 0, "too_close_to_tell": 1}, "on_each_pair's_order": {"agree": 1, "disagree": 0}, "mean_difference": -0.08, "mean_absolute_difference_as_percent_of_the_mean_size": 27.1, "mean_absolute_difference_in_changes_between_members_as_percent_of_their_mean_size": 6.8}, "RPBE against r²SCAN+rVV10": {"on_each_member's_sign": {"agree": 1, "disagree": 0, "too_close_to_tell": 1}, "on_each_pair's_order": {"agree": 1, "disagree": 0}, "mean_difference": -0.18, "mean_absolute_difference_as_percent_of_the_mean_size": 61.0, "mean_absolute_difference_in_changes_between_members_as_percent_of_their_mean_size": 13.6}}}, {"quantity": "the desorption energy of the lowest adsorbed product found, in eV", "methods_and_checks": ["Plane-wave PAW DFT on slabs in the DFT code, with no zero-point terms. A learned potential proposed the structures, r²SCAN+rVV10 converged them, and any other method is a single point on those. This sort of step hasn't been checked against measurements. In a related check of 14 measured bonds of H, O, Cl and I atoms to metals, r²SCAN+rVV10 overbound by a mean 12% (28% in the four with a halogen), where RPBE erred by 5%. RPBE has no dispersion term, so can put a state that dispersion binds, as it does a large adsorbed molecule, far too high. The methods' agreement is therefore also counted without it."], "members": [{"member": "1", "note": "Its own record lists a doubt.", "r²SCAN+rVV10": 4.28, "rev-vdW-DF2": 3.86, "RPBE": 2.73}, {"member": "2", "note": "Its own record lists a doubt.", "r²SCAN+rVV10": 3.32, "rev-vdW-DF2": 2.9, "RPBE": 1.58}], "agreement": {"margin": 0.03, "all methods but RPBE": {"on_each_member's_sign": {"agree": 2, "disagree": 0}, "on_each_pair's_order": {"agree": 1, "disagree": 0}}, "all methods": {"on_each_member's_sign": {"agree": 2, "disagree": 0}, "on_each_pair's_order": {"agree": 1, "disagree": 0}}, "rev-vdW-DF2 against r²SCAN+rVV10": {"on_each_member's_sign": {"agree": 2, "disagree": 0}, "on_each_pair's_order": {"agree": 1, "disagree": 0}, "mean_difference": -0.42, "mean_absolute_difference_as_percent_of_the_mean_size": 11.1, "mean_absolute_difference_in_changes_between_members_as_percent_of_their_mean_size": 0.0}, "RPBE against r²SCAN+rVV10": {"on_each_member's_sign": {"agree": 2, "disagree": 0}, "on_each_pair's_order": {"agree": 1, "disagree": 0}, "mean_difference": -1.65, "mean_absolute_difference_as_percent_of_the_mean_size": 43.3, "mean_absolute_difference_in_changes_between_members_as_percent_of_their_mean_size": 19.8}}}, {"quantity": "the reaction energy, to the product in the gas, in eV", "methods_and_checks": ["Plane-wave PAW DFT on slabs in the DFT code, with no zero-point terms. A learned potential proposed the structures, r²SCAN+rVV10 converged them, and any other method is a single point on those. This sort of step hasn't been checked against measurements. In a related check of 14 measured bonds of H, O, Cl and I atoms to metals, r²SCAN+rVV10 overbound by a mean 12% (28% in the four with a halogen), where RPBE erred by 5%. RPBE has no dispersion term, so can put a state that dispersion binds, as it does a large adsorbed molecule, far too high. The methods' agreement is therefore also counted without it."], "members": [{"member": "1", "note": "Its own record lists a doubt. It counts from a form of the surface 0.15 eV below the prepared one.", "r²SCAN+rVV10": 4.25, "rev-vdW-DF2": 3.77, "RPBE": 2.56}, {"member": "2", "note": "Its own record lists a doubt.", "r²SCAN+rVV10": 3.88, "rev-vdW-DF2": 3.36, "RPBE": 1.92}], "agreement": {"margin": 0.03, "all methods but RPBE": {"on_each_member's_sign": {"agree": 2, "disagree": 0}, "on_each_pair's_order": {"agree": 1, "disagree": 0}}, "all methods": {"on_each_member's_sign": {"agree": 2, "disagree": 0}, "on_each_pair's_order": {"agree": 1, "disagree": 0}}, "rev-vdW-DF2 against r²SCAN+rVV10": {"on_each_member's_sign": {"agree": 2, "disagree": 0}, "on_each_pair's_order": {"agree": 1, "disagree": 0}, "mean_difference": -0.5, "mean_absolute_difference_as_percent_of_the_mean_size": 12.3, "mean_absolute_difference_in_changes_between_members_as_percent_of_their_mean_size": 10.8}, "RPBE against r²SCAN+rVV10": {"on_each_member's_sign": {"agree": 2, "disagree": 0}, "on_each_pair's_order": {"agree": 1, "disagree": 0}, "mean_difference": -1.82, "mean_absolute_difference_as_percent_of_the_mean_size": 44.9, "mean_absolute_difference_in_changes_between_members_as_percent_of_their_mean_size": 73.0}}}]}